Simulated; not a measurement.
{"formula": "BeMnSi2O6", "space_group": "C2/c", "property": "electric field gradients and quadrupole couplings", "method": {"name": "r²SCAN+U (U = 1.7 eV on Mn)", "program": "dft", "known_error": "In our tests on 74 crystals, none a known magnet or with a U, 83 quadrupole couplings lay typically 10% from the measured ones, but small ones can be far off, and in four salts with nearly degenerate d orbitals Fe's Mössbauer splittings were mostly 1.6 to 3 times too large."}, "notes": ["The gradients are for atoms at rest. Vzz is the tensor's principal value of largest size. A coupling is the size of eQVzz/h, for the isotope's tabulated quadrupole moment Q (Stone, IAEA, INDC(NDS)-0833, 2021). A site's number counts its element's sites in the structure's order.", "The gradients are those of the magnetic state, whose order, uneven filling of the orbitals or slight distortion can give a site a gradient or an asymmetry that the structure's symmetry forbids. Where it makes a site's atoms differ, the largest is given. An NQR line leaves out the hyperfine field of that order, which would split it.", "The remaining notes are on the crystal's structure and ground state.", "In our tests on oxides of divalent Mn or Ni, the gap in r²SCAN with a U was mostly too narrow, by up to 1.8 eV.", "r²SCAN+U can choose the wrong magnetic order, or give one to a crystal that really has none."], "caution": "Some of these results are doubtful; see the notes after them.", "values": {"sites": {"Be": {"Vzz_1e21_V_per_m2": -0.25, "asymmetry": 0.58, "isotope": "9Be", "quadrupole_coupling_size_MHz": 0.317, "highest_NQR_line_MHz": 0.167}, "Mn": {"Vzz_1e21_V_per_m2": -6.76, "asymmetry": 0.46, "Vzz_axis": "at 14° to its shortest bond (to O)", "isotope": "55Mn", "quadrupole_coupling_size_MHz": 53.9, "highest_NQR_line_MHz": 15.6}, "Si": {"Vzz_1e21_V_per_m2": -2.24, "asymmetry": 0.6}, "O1": {"Vzz_1e21_V_per_m2": 5.94, "asymmetry": 0.89, "isotope": "17O", "quadrupole_coupling_size_MHz": 3.67, "highest_NQR_line_MHz": 0.99}, "O2": {"Vzz_1e21_V_per_m2": 5.06, "asymmetry": 0.09, "isotope": "17O", "quadrupole_coupling_size_MHz": 3.13, "highest_NQR_line_MHz": 0.938}, "O3": {"Vzz_1e21_V_per_m2": 9.04, "asymmetry": 0.35, "isotope": "17O", "quadrupole_coupling_size_MHz": 5.6, "highest_NQR_line_MHz": 1.64}}}, "structure": {"cell": {"a": 9.617, "b": 9.355, "c": 5.253, "beta": 113.98}, "sites": [["Be", "4e", 0, 0.2004, 0.25], ["Mn", "4e", 0, 0.8763, 0.25], ["Si", "8f", 0.1942, 0.4143, 0.6792], ["O", "8f", 0.0998, 0.2704, 0.5529], ["O", "8f", 0.1197, 0.0965, 0.1821], ["O", "8f", 0.1523, 0.4656, 0.9362]], "relaxed_in": "r²SCAN+U (U = 1.7 eV on Mn)", "starting_structure": "a calculated one from the Alexandria database"}, "ground_state": {"method": "r²SCAN+U", "program": "dft", "energy_above_hull_meV_per_atom": 18, "magnetic_order": "antiferromagnetic"}, "notes_on_the_results": {"notes": ["By Löwdin's projections, Mn's d orbitals hold 5.20 electrons, and dxy + dx²−y² − (dxz + dyz)/2 − dz² is −0.03, with z along the axis of Vzz. These counts move charge from anions to cations, so they compare only between sites with like neighbours, and to about 0.03 electron. A positive imbalance makes Vzz more positive, but uneven p orbitals, which aren't counted, often outweigh it.", "Where the asymmetry is near 1, Vzz's sign and axis say little."]}, "run_times": {"this_property": ["r²SCAN+U single point with electric field gradients (40 atoms, 84 k-points, spin-polarised): 63 s on 16 vCPUs (Intel Xeon).", "r²SCAN+U single point (40 atoms, 84 k-points, spin-polarised): 29 s on 16 vCPUs (AMD EPYC).", "Together these used 25 vCPU-minutes."]}}